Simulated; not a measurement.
{"formula": "KCdCl3", "space_group": "Pnma", "property": "lattice thermal conductivity", "of": {"temperature_K": 600}, "method": {"name": "the phonons' Boltzmann equation with three-phonon, four-phonon and isotope scattering, and wave-like tunnelling between branches, on forces from r²SCAN+rVV10", "program": "The DFT code, phono3py 4.13 and FourPhonon 1.3, with our own scripts for the force constants", "known_error": "In our tests near 300 K, some in PBEsol, crystals that were too anharmonic for this method or had imaginary modes came out at 0.3 to 4 times the measured value."}, "notes": ["The crystal is taken as perfectly ordered, and any mixing of its elements on one kind of site, as in a solid solution, would usually lower the conductivity, and greatly if their masses differ widely.", "An element's sites are numbered in the order in which the structure lists them.", "Wavevectors q are in the reciprocal axes of the conventional cell.", "The remaining notes are on the crystal's structure and ground state.", "The gap of a halide in r²SCAN+rVV10 is typically 25 to 35% too narrow, by our tests."], "caution": "Some of these results are doubtful; see the notes after them.", "structure": {"cell": {"a": 8.687, "b": 3.985, "c": 14.473}, "sites": [["K", "4c", 0.0766, 0.25, 0.1771], ["Cd", "4c", 0.3282, 0.25, 0.9441], ["Cl", "4c", 0.2034, 0.25, 0.7873], ["Cl", "4c", 0.3372, 0.25, 0.5104], ["Cl", "4c", 0.4776, 0.25, 0.1043]], "relaxed_in": "r²SCAN+rVV10", "starting_structure": "a calculated one from the Materials Project"}, "values": {"conductivity_W_per_m_K": null}, "ground_state": {"method": "r²SCAN+rVV10", "program": "dft", "energy_above_hull_meV_per_atom": 0, "magnetic_order": "none"}, "notes_on_the_results": {"notes": ["The conductivity isn't settled, since in displacements as large as thermal motion's at 600 K the cubic forces are 38.6% of the harmonic ones, and we trust force constants of the lattice at rest only up to 30%. The fitted force constants give no imaginary phonon.", "Its phonons' widths are on average 13.5% of their frequencies, where we trust this perturbation theory only up to 8%. The solution itself came to 0.55 W/(m K), as a mean over directions. That and the figures below may be far off, and count as no values. In our tests, crystals that were too anharmonic mostly came out at 0.4 to 0.9 times their measured conductivities, but CuI at 4 times. The force constants were fitted to the forces in 70 randomly displaced supercells, with Born charges found by perturbation theory with r²SCAN.", "By direction, the solution came to 0.48 W/(m K) along a, 0.77 along b and 0.41 along c.", "The heat capacity is 1.64 MJ/(m³ K). In displacements as large as classical thermal motion's, the cubic forces are 39% of the harmonic ones. The strongest bonds set that figure, which says little of a loosely held atom. Over all the modes, most of which carry little heat, the phonons' widths are on average 13.5% of their frequencies. Four-phonon collisions make 20% of the scattering of those that carry the heat.", "Half of the heat is carried by phonons below 36 cm⁻¹, and nine tenths below 105, in a spectrum that reaches 263. Half is carried by free paths of over 3.7 nm, in modes that hold 1.1% of the heat capacity. Half is carried by phonons that are faster than 1.7 km/s, and half by those that live longer than 2.0 ps. These medians follow whichever modes still carry the heat, so more scattering can raise them.", "By frequency, in steps of 20 cm⁻¹ from zero, the shares of the heat are 22, 35, 17, 9, 7, 4, 2 and 1%, with 4% above 160. By branch, counted from the lowest at each wavevector, the first 6 carry 23, 16, 14, 5, 9 and 3%, and the other 54 together 29%.", "These are the 8 modes with the largest shares of the heat on this mesh of 315 wavevectors, each with its number of equivalent wavevectors, its frequency, speed and lifetime, and their joint share: branch 3 at q = (0, 1/15, 0), ×2, 22 cm⁻¹, 3.8 km/s, 9.6 ps, 3.9%; branch 3 at q = (1/7, 0, 0), ×2, 16 cm⁻¹, 2.9 km/s, 15 ps, 3.5%; branch 1 at q = (1/7, 1/15, 0), ×4, 13 cm⁻¹, 1.7 km/s, 22 ps, 3.1%; branch 5 at q = (0, 1/15, 1/3), ×4, 34 cm⁻¹, 3.2 km/s, 3.3 ps, 2.2%; branch 1 at q = (1/7, 1/15, 1/3), ×8, 19 cm⁻¹, 1.8 km/s, 6.2 ps, 2.2%; branch 1 at q = (0, 1/15, 0), ×2, 12 cm⁻¹, 2.1 km/s, 17 ps, 2.1%; branch 5 at q = (1/7, 1/15, 1/3), ×8, 38 cm⁻¹, 3.0 km/s, 2.0 ps, 2.0%; branch 5 at q = (1/7, 0, 1/3), ×4, 32 cm⁻¹, 2.9 km/s, 3.4 ps, 1.9%. The modes nearest Γ also stand for the longer waves that the mesh misses, so their shares, and those of the lowest frequencies, depend on the mesh. The four-phonon rates are sampled at random, so the lifetime and share of a mode that is scattered mostly that way can be far off.", "It would be 15% higher without four-phonon scattering, the same with one isotope of each element, and the same by relaxation times, which treat every collision as resisting the flow. Tunnelling between modes gives 47% of it, or 0.26 W/(m K), which is left out of the shares of the heat above. Our own correction for the longest sound waves, which phono3py's mesh samples poorly, gives 7% of the conductivity. In grains of 100 nm, whose walls scatter every phonon, it is 0.53 W/(m K), or 96% as much. That includes 0.26 W/(m K) of tunnelling, which was calculated again with the walls' scattering added to the modes' widths. Of the heat in those grains, tunnelling aside, half is carried below 38 cm⁻¹ and nine tenths below 110, and the lowest three branches carry 50%. With tunnelling, the conductivity within such a grain is 0.46 W/(m K) along a, 0.73 along b and 0.40 along c. Tunnelling isn't calculated again for the mean values without four-phonon scattering and with one isotope of each element, but is held at 0.26 W/(m K).", "By the fitted force constants, the lowest optical mode at Γ is 34 cm⁻¹, moving the atoms mostly along a, with 58% of its kinetic energy on Cd and 39% on Cl (19% on Cl2 and 16% on Cl3); and the lowest mode of the waves that double the cell, at q = (0, 0, 1/2), is 21 cm⁻¹, moving the atoms mostly along a, with 45% of its kinetic energy on Cd, 41% on Cl (14% on Cl2 and 13% on Cl3) and 15% on K. Under 40 cm⁻¹ the fit can be off by tens of cm⁻¹, and can hide a weak instability. A mode can be low because its atoms are heavy, so these shares needn't show which atom is held most loosely.", "At 600 K its phonons are strongly damped. Heat then also shifts their frequencies, which is left out, and can change the value by a third or more.", "A separate calculation of its harmonic spectrum, by frozen waves, found no imaginary mode at its own wavevectors."]}, "run_times": {"this_property": ["Drawing of randomly displaced supercells: 2 s on 4 vCPUs (AMD EPYC).", "r²SCAN+rVV10 single point, 74 runs: from 7 s (60 atoms, 3 k-points) to 32 s (100 atoms, 4 k-points) on 16 vCPUs (AMD EPYC), summing to 15 min.", "r²SCAN DFPT permittivity and Born charges with their ground state (20 atoms, 20 k-points, further k-points of its own for the field's response): 24 s on 16 vCPUs (AMD EPYC).", "phono3py and FourPhonon, phonon Boltzmann transport with three-phonon scattering and randomly sampled four-phonon processes, after a fit of force constants to given forces (20 atoms, 315 three-phonon q-points): 3.6 min on 16 vCPUs (Intel Xeon).", "Together these used 5.0 vCPU-hours."]}}